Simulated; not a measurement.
{"step": "Mo(NH2)I3* → MoI3* + NH2*", "face": "β-Mo₂N(001)", "about": "Part of a network of reactions for the thermal atomic layer deposition of Mo2N on itself. The slab was cut from the crystal at rev-vdW-DF2's lattice (a = 4.244, c = 7.987 Å), and is 10.3 Å thick, with its lowest 67% of atoms held and Mo and N outermost. In rev-vdW-DF2 it had the lowest surface energy of 12 endings with the film's own formula, of 8 low-index faces that aren't polar, each in its smallest cell. In rev-vdW-DF2's tests of this slab with Cl, CO and an adatom, a finer k-mesh than the energies' moved an energy of adsorption by up to 0.03 eV (1.3%), a wider cell (where the site was the same) by 0.01 eV (0.4%), and more held layers by 0.01 eV (0.6%), where the percentages are of those energies' mean size. In rev-vdW-DF2 3.5% of the bulk crystal's phonon modes are imaginary, down to 125i cm⁻¹, so it may distort, though this slab didn't. By that functional's static energies this ending would take up more N wherever the film is stable, so a lone fragment here binds to a face that would probably be partly covered. Vibrations are taken on a rigid slab, so by the reduced mass the stretch of a bond to one of its N, other than H's, can be a quarter or more too low. The film is taken to be this form of the crystal, though it may grow in another, or be amorphous.", "method": "Plane-wave PAW DFT in our DFT code. rev-vdW-DF2 made the structures and vibrations, from starts that learned potentials proposed, and r²SCAN+rVV10, optB88-vdW and RPBE are single points on those structures. optB88-vdW is close kin to rev-vdW-DF2, so their agreement shows little, and RPBE has no dispersion, so it binds large fragments too weakly. A star marks what is adsorbed. Each fragment is alone in its cell on a clean face, where a film that grows is crowded and rough. Energies are electronic, with no zero-point energy unless they say so. The slab is Mo72N36, with its lowest 72 atoms held, in a cell of 1.08 nm² by 25 Å, with a dipole correction. Its k-mesh is 2×2 shifted for structures and 3×3 shifted for energies, which are extrapolated from a Gaussian smearing of 0.2 eV. Each energy had a search for lower electronic states. rev-vdW-DF2's also tested for a magnet, and the other methods have spin only where it found one. Wavenumbers are with the slab held still, so by the reduced mass the stretch of a bond to one of its atoms is too low, by up to about half where that atom is much the lighter. Reactants and products are each at their lowest found, and apart, from runs that aren't among those timed here. Atoms count as bonded within 1.22 times the sum of their covalent radii plus 0.1 Å, and hollows of different stacking aren't told apart.", "search": "The learned potential PET-MAD began 18 scans and 40 guesses with the bonds half made, and refined the lowest, which it also tried at 24 other places. Another learned potential climbed from 32 copies of the lowest tops. DFT tried 4 of the lowest paths, and a lower one may exist. Moves between sites and conformers are taken to be faster than the step. One calculator jumped between all these structures, which is the likely cause of any warning on its trajectory's energy.", "known_errors": ["Against 15 barriers of small molecules on Ru, Rh, Ir and NiAl, derived from measurements (three are those of functionals that match molecular beams, one of them RPBE), the mean absolute error was 0.41 eV (46% of the mean size) in rev-vdW-DF2, 0.50 (55%) in r²SCAN+rVV10, 0.35 (39%) in optB88-vdW and 0.16 (18%) in RPBE. On average rev-vdW-DF2 put the 7 from the gas 0.56 eV (77%) too low, the 5 splittings on the surface 0.29 eV (31%) too low and the 3 recombinations 0.28 eV (22%) too high. In rev-vdW-DF2, 29 differences between them of over 0.2 eV (0.87 on average) were 58% off, and 86% had the right sign. So rev-vdW-DF2 missed our pass mark (0.2 eV and 25%, with differences under 50% off and 85% right in sign). RPBE met it. Trends between faces are barely tested. No measured case had a halogen, a precursor or a large ligand, or was on Mo or a silicide.", "In all 26 whole reactions that were checked against tabulated enthalpies (of metal halides, carbonyls and RuO₄), all four methods put the way from the gaseous precursor to the film too far uphill, by a mean 1.6 to 1.9 eV a molecule (47% to 57% of the mean size). Their spread doesn't show this error, and how it's shared among the steps is unknown.", "A random 162 steps were searched again on PET-MAD alone, about three times as hard and from another seed. In rev-vdW-DF2 its top was over 0.1 eV lower (about 14% of a typical barrier) in 24, and that much higher in 11. Only 10 of the lower ones were converged saddles that lead to the products, and those were at most 0.5 eV lower.", "As a test of the program alone, VASP made r²SCAN+rVV10 single points on the same structures for 1099 steps of smaller fragments without spin. Its barriers differed from our DFT code's by a mean 0.004 eV (0.6% of their mean size), and by at most 0.03."], "outcome": "The top is a saddle that was converged on DFT's forces, with a negative curvature along its mode. DFT relaxations from its two sides gave the structures before and after it. Those could stop at 0.05 eV/Å, so either may be a shelf and no true minimum.", "top_above_the_reactants_eV": {"rev-vdW-DF2": 1.22, "r²SCAN+rVV10": 1.25, "optB88-vdW": 1.16, "RPBE": 0.98, "range": "0.27 eV, 23% of their mean size (0.09 eV without RPBE)"}, "reaction_energy_eV": {"rev-vdW-DF2": 0.87, "r²SCAN+rVV10": 0.92, "optB88-vdW": 0.86, "RPBE": 0.76, "range": "0.16 eV, 19% of their mean size (0.06 eV without RPBE)", "signs": "agree"}, "rates": {"about": "By transition-state theory, at kT/h over the highest in free energy of the top and the two sides, with no tunnelling, diffusion or count of equivalent paths. Where two fragments meet, a constant is per site, and is to be multiplied by both coverages. The adsorbate's atoms vibrate harmonically on a rigid slab, with imaginary modes and those under 50 cm⁻¹ raised to that, which understates the entropy of what is loosely bound.", "°C": [200, 300, 400], "forward": {"rev-vdW-DF2_zero_point_change_to_the_top_eV": -0.05, "rev-vdW-DF2_prefactor_over_the_top_at_300_°C_per_s": "1.1e+13", "log10_rate_constant_per_s": {"rev-vdW-DF2": [0.5, 2.7, 4.3], "r²SCAN+rVV10": [0.1, 2.4, 4.0], "optB88-vdW": [1.2, 3.3, 4.8], "RPBE": [3.1, 4.9, 6.1], "range": [3.0, 2.5, 2.1], "range_without_RPBE": [1.1, 0.9, 0.8]}}, "backward": {"rev-vdW-DF2_zero_point_change_to_the_top_eV": -0.02, "rev-vdW-DF2_prefactor_over_the_top_at_300_°C_per_s": "1.7e+12", "log10_rate_constant_per_s": {"rev-vdW-DF2": [8.7, 9.3, 9.8], "r²SCAN+rVV10": [8.9, 9.5, 9.9], "optB88-vdW": [9.4, 9.9, 10.3], "RPBE": [10.2, 10.5, 10.8], "range": [1.5, 1.2, 1.0], "range_without_RPBE": [0.7, 0.6, 0.5]}}}, "in_rev-vdW-DF2": {"apart": {"Mo(NH2)I3*": "Mo to 3 Mo and 1 N; I to 1 Mo; I to 2 Mo (×2); N to 1 Mo", "MoI3*": "Mo to 4 Mo and 1 N; I to 4 Mo (×2); I to 1 Mo", "NH2*": "N to 2 Mo"}, "along_the_path": {"before": {"eV_against_the_top_on_the_structures_mesh": -1.07, "parting_Mo1–N5_Å": 2.13, "bonded": "Mo to 4 Mo; I to 1 Mo (×3); N to 1 Mo"}, "top": {"eV_against_the_top_on_the_structures_mesh": 0.0, "parting_Mo1–N5_Å": 2.65, "bonded": "Mo to 4 Mo; I to 2 Mo; I to 1 Mo (×2); N to 2 Mo"}, "after": {"eV_against_the_top_on_the_structures_mesh": -1.19, "parting_Mo1–N5_Å": 3.55, "bonded": "Mo to 5 Mo; I to 1 Mo (×2); I to 4 Mo; N to 2 Mo"}}, "at_the_top": {"bonds_to_the_slab_Å": {"Mo1–Mo(s)": [2.35, 2.82, 3.03, 3.38], "I2–Mo(s)": [2.82, 3.32], "I3–Mo(s)": [2.85], "I4–Mo(s)": [2.81], "N5–Mo(s)": [2.23, 2.37]}, "own_bonds_Å": {"Mo1–I2": 2.9, "Mo1–I3": 2.83, "Mo1–I4": 2.96, "Mo1–N5": 2.65, "N5–H6": 1.03, "N5–H7": 1.02}, "bader_charge_e": -1.18, "bader_charges_e": {"Mo1": 0.57, "I2": -0.42, "I3": -0.41, "I4": -0.43, "N5": -1.2, "H6": 0.36, "H7": 0.35}, "work_function_eV": {"clean": 4.15, "with_it": 4.2}, "d_band_centre_of_the_bonded_atoms_when_clean_eV": -0.3, "largest_move_of_a_slab_atom_Å": 0.38, "wavenumbers_cm-1": "149i 31 43 54 62 69 81 103 109 111 123 163 175 232 387 571 666 761 1465 3291 3419", "structure_Å": "Mo1 0.00 0.00 1.73; I2 1.92 -2.08 2.33; I3 -1.96 1.87 2.54; I4 -2.10 -1.90 2.58; N5 2.26 1.36 1.57; H6 2.61 0.59 2.16; H7 2.25 2.22 2.12; Mo(s) 0.87 1.10 -0.16; Mo(s) -2.10 -1.78 -0.22; Mo(s) -2.01 1.15 -0.22; Mo(s) 0.78 -1.86 -0.24; Mo(s) 3.85 -1.85 -0.36; Mo(s) 3.81 1.27 -0.22"}}, "notes": ["Past the top further bonds part, to give MoI2* + NH2* + I*, so the path doesn't end at the equation's products, and any backward rate follows only from detailed balance."], "doubts": ["Some of these results are doubtful; see the notes after them."], "notes_on_the_results": {"doubts": ["Mo(NH2)I3* had the program's warning on its electronic state: density in vacuum.", "The top had the program's warning on its electronic state: density in vacuum."]}, "run_times": ["a search for a fragment's poses with the learned potential PET-MAD (115 atoms): 821 s on 16 vCPUs (AMD EPYC).", "a search for a step's saddles with the learned potential PET-MAD (115 atoms): 2,535 s on 16 vCPUs (Intel Xeon).", "rev-vdW-DF2 search for a saddle and its ends in our DFT code, with the learned potential PET-MAD choosing the steps, 2 runs (115 atoms): 1,304 to 5,498 s each on 16 vCPUs (Intel Xeon).", "rev-vdW-DF2 relaxation of a slab in our DFT code (108 atoms): 56 s on 16 vCPUs (AMD EPYC).", "rev-vdW-DF2 single point on a slab in our DFT code, with a search for lower electronic states, 3 runs (108 to 115 atoms): 35 to 1,132 s each on 16 vCPUs (AMD EPYC, Intel Xeon).", "r²SCAN+rVV10 single point on a slab in our DFT code, with a search for lower electronic states, 2 runs (108 to 115 atoms): 332 to 528 s each on 16 vCPUs (Intel Xeon).", "optB88-vdW single point on a slab in our DFT code, with a search for lower electronic states, 2 runs (108 to 115 atoms): 216 to 247 s each on 16 vCPUs (Intel Xeon).", "RPBE single point on a slab in our DFT code, with a search for lower electronic states, 2 runs (108 to 115 atoms): 93 to 180 s each on 16 vCPUs (AMD EPYC, Intel Xeon).", "searches for saddles and their ends with a learned potential, and not DFT (115 atoms): 25 s on one shared H100.", "rev-vdW-DF2 force constants of an adsorbate by finite differences in our DFT code, 2 runs (115 atoms): 421 to 1,479 s each on 16 vCPUs (AMD EPYC, Intel Xeon)."]}